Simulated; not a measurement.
{"formula": "Ru(CO)3(BF4)2·3H2O", "space_group": "R-3", "property": "spin–orbit splittings at the band edges", "method": {"name": "r²SCAN with spin–orbit coupling", "program": "dft", "known_error": "In our tests on 11 semiconductors with no atom heavier than tellurium, r²SCAN's split-off energies were typically 5% under the measured ones (in Carrier and Wei, arXiv:cond-mat/0403409), while its gaps are usually too narrow, and its spin splittings have had only one test against measurement (Sakano et al., arXiv:1205.3005)."}, "notes": ["The bands, and so the gap, were made self-consistent with spin–orbit coupling, with no atom moved.", "The crystal has an inversion, which with time reversal keeps every level twofold, so no band's spins are split.", "Coordinates of k are in the reciprocal axes of the conventional cell.", "The remaining notes are on the crystal's structure and ground state.", "In a crystal of molecules, the gap in r²SCAN+rVV10 was typically 35 to 45% narrower than by G₀W₀ in our tests."], "structure": {"cell": {"a": 7.405, "c": 34.06}, "sites": [["Ru", "6c", 0, 0, 0.0804], ["H", "18f", 0.0411, 0.4488, 0.3852], ["H", "18f", 0.0492, 0.4298, 0.6369], ["B", "6c", 0, 0, 0.2234], ["B", "6c", 0, 0, 0.3555], ["C", "18f", 0.0941, 0.57, 0.7793], ["O", "18f", 0.0486, 0.4852, 0.2015], ["O", "18f", 0.0861, 0.5685, 0.6272], ["F", "6c", 0, 0, 0.1829], ["F", "6c", 0, 0, 0.3144], ["F", "18f", 0.0308, 0.839, 0.3693], ["F", "18f", 0.0441, 0.848, 0.2378]], "relaxed_in": "r²SCAN+rVV10", "starting_structure": "a measured one from the Crystallography Open Database"}, "values": {"r²SCAN_gap_without_the_coupling_eV": 4.92, "r²SCAN_gap_with_the_coupling_eV": 4.87, "valence_top_at": "zone-boundary point k = (0.5, 0, 0.5)", "conduction_bottom_at": "zone-boundary point k = (0.5, 0, 0.5)", "valence_spin_splitting_meV": 0, "valence_spin_splitting_coefficient_α_eV_Å": 0, "conduction_spin_splitting_meV": 0, "conduction_spin_splitting_coefficient_α_eV_Å": 0}, "ground_state": {"method": "r²SCAN+rVV10", "program": "dft", "energy_above_hull_meV_per_atom": 15, "magnetic_order": "none"}, "notes_on_the_results": {"notes": ["Without the coupling, the valence edge at the zone-boundary point k = (0.5, 0, 0.5) has three levels within 80 meV. With it, the second pair of levels there lies 37 meV lower than the first, and the third 135 meV lower. The closest fit to one threefold level has a split-off energy of 103 meV. That doesn't count as a value, since without the coupling another level lies only 6.7 meV beyond them, and may be among those pairs.", "Without the coupling, the conduction edge isn't a threefold level that lies clear of the other bands, so it gets no split-off energy.", "The remaining notes are on the crystal's structure and ground state.", "Its volume ends 6% smaller than in the measured structure from which it began. The calculation leaves out thermal and zero-point expansion."]}, "run_times": {"this_property": ["r²SCAN single point, 2 runs (52 atoms): 7 s (25 k-points) and 11 s (81 k-points) on 16 vCPUs (Intel Xeon).", "r²SCAN single point with band energies, 3 runs (52 atoms, 25 k-points): from 10 s (bands at 15 k-points) to 36 s (bands at 25 k-points) on 16 vCPUs (Intel Xeon), summing to 63 s.", "r²SCAN+SOC single point with band energies (52 atoms, 25 k-points, with a search for the band edges over many further k-points): 86 s on 16 vCPUs (Intel Xeon).", "Together these used 45 vCPU-minutes."]}}